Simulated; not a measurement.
{"formula": "AgAuTe4", "space_group": "P2/c", "property": "the phonon spectrum, its stability, and the vibrational entropy and zero-point energy", "method": {"name": "harmonic phonons, starting from the crystal as relaxed in r²SCAN+rVV10", "program": "dft", "settings": {"functional": "r2SCAN"}, "run_in": "r²SCAN+rVV10", "by_quantity": ["standard entropy: r²SCAN+rVV10, harmonic, at 298 K", "heat capacity: r²SCAN+rVV10, harmonic, at constant volume, at 298 K", "highest phonon at Γ without LO–TO splitting: r²SCAN+rVV10, harmonic"], "in_general": "Force constants come from frozen waves, after relaxing the crystal again if the functional is another, and the LO–TO splitting from Born charges. Anharmonicity is left out, so a structure that heat keeps stable can have imaginary modes. Soft modes depend strongly on the cell, and therefore on the functional. Nine in ten simple crystals' entropies lie within 6% of measured ones (76 tests; CRC Handbook; Robie and Hemingway, 1995). The DFT code gives the forces and Born charges. Our own scripts find the force constants and frequencies at the calculated wavevectors. phonopy interpolates between them, and the scripts sum over its modes."}, "notes": ["Dispersion: every mode's frequency in cm⁻¹ along three lines from Γ, in the reciprocal axes of the conventional cell, up to the wave that doubles the primitive cell. A point with * is interpolated. On a superlattice under 10 Å across, a low mode with * can be off by half or more, as one was in HfVGe."], "values": {"has_no_imaginary_phonon_by_r²SCAN+rVV10": true, "lowest_optical_phonon_at_Γ_(negative_if_imaginary)_by_r²SCAN+rVV10_in_cm⁻¹": 47, "highest_phonon_at_Γ_without_the_LO_shift_by_r²SCAN+rVV10_in_cm⁻¹": 172, "lowest_phonon_among_the_waves_that_double_the_cell_(negative_if_imaginary)_by_r²SCAN+rVV10_in_cm⁻¹": 28, "most_imaginary_phonon_(negative_or_0_if_there_is_none)_by_r²SCAN+rVV10_in_cm⁻¹": 0, "top_of_the_phonon_spectrum_by_r²SCAN+rVV10_in_cm⁻¹": 176, "mean_phonon_frequency_by_r²SCAN+rVV10_in_cm⁻¹": 99, "ratio_of_the_lowest_phonon_gap's_upper_edge_to_its_lower_(1_if_there_is_no_gap)_by_r²SCAN+rVV10": 1.12, "zero-point_energy_by_r²SCAN+rVV10_in_meV_per_atom": 18.3, "vibrational_entropy_at_298_K_by_r²SCAN+rVV10_in_J/(K·mol_of_atoms)": 46.9, "harmonic_heat_capacity_at_298_K_by_r²SCAN+rVV10_in_J/(K·mol_of_atoms)": 24.4}, "structure": {"cell": {"a": 8.928, "b": 4.51, "c": 10.204, "beta": 124.06}, "sites": [["Ag", "2e", 0, 0.0196, 0.25], ["Au", "2b", 0.5, 0.5, 0], ["Te", "4g", 0.2036, 0.4686, 0.2046], ["Te", "4g", 0.3071, 0.0992, 0.0453]], "relaxed_in": "r²SCAN+rVV10", "starting_structure": "a measured one from the Crystallography Open Database"}, "notes_on_the_results": {"notes": ["Harmonic phonons with r²SCAN+rVV10, by frozen waves at 8 distinct wavevectors, interpolated by phonopy from a superlattice that is at least 9 Å across. The electrons are smeared by 0.15 eV, which weakens any anomaly that comes from the Fermi surface.", "Stability: no mode is imaginary at the wavevectors that were calculated, and the interpolation finds none between them, though it can miss a weak instability to a uniform strain.", "At Γ the optical modes are at 47, 47, 48, 51, 52, 55, 56, 61, 61, 64, 66, 73 (×2), 90, 92, 99, 101, 102, 113, 120, 123, 129, 132, 144, 145, 151, 152, 155, 157, 160, 165, 172 and 172 cm⁻¹. The whole spectrum's top is 176 cm⁻¹.", "On the zone's boundary, where a wave doubles the cell, the lowest mode at each point is 28 cm⁻¹ at q = (1/2, 0, 0), 29 cm⁻¹ at q = (0, 0, 1/2), 30 cm⁻¹ at q = (1/2, 0, 1/2), 32 cm⁻¹ at q = (0, 1/2, 0), 37 cm⁻¹ at q = (1/2, 1/2, 1/2), 38 cm⁻¹ at q = (1/2, 1/2, 0) and 41 cm⁻¹ at q = (0, 1/2, 1/2). The softest has 63% of its kinetic energy on Te and 33% on Au, and moves the atoms mostly along b. Au moves furthest. Here q is in the reciprocal axes of the conventional cell.", "Branches, with each element's share of their kinetic energy: 16 from 0 to 80 cm⁻¹ (51% Te, 25% Ag, 23% Au); 18 from 90 to 165 cm⁻¹ (82% Te, 11% Ag); 2 from 172 to 176 cm⁻¹ (50% Au, 49% Te). The widest gap between them spans 10 cm⁻¹. The lowest gap runs from 80 to 90 cm⁻¹, and the frequency of its upper edge is 1.12 times that of its lower edge.", "The mean frequency is 99 cm⁻¹. By element it is 78 for Ag, 94 for Au and 105 for Te. At 298 K the root-mean-square displacement along one axis, averaged over all directions, is 0.144 Å for Ag, 0.109 Å for Au and 0.110 Å for Te. On a superlattice under 10 Å across they may be off by 5% or more, since it has few of the long waves on which they rest.", "The zero-point energy is 18.3 meV per atom, and the vibrational free energy, with it, is −66 meV per atom at 298 K, −243 at 600 K and −537 at 1000 K. At 298 K the entropy is 46.9 and the heat capacity at constant volume 24.4 J/(K·mol of atoms), which is 98% of 3R. These leave out anharmonicity, thermal expansion and the electrons' part.", "Along (ζ, 0, 0), ζ = 0: 0 (×3), 47, 47, 48, 51, 52, 55, 56, 61 (×2), 64, 66, 73 (×2), 90, 92, 99, 101, 102, 113, 120, 123, 129, 132, 144, 145, 151, 152, 155, 157, 160, 165, 172, 172; ζ = 1/4*: 15, 20, 32, 44, 46, 49, 49, 50, 53, 55, 55, 65, 69, 70, 72, 75, 91, 92, 98, 100, 106, 112, 117, 120, 126, 135, 144, 145, 150, 151, 156, 158, 163, 164, 173 (×2); ζ = 1/2: 28, 33, 38, 43, 44, 48, 48, 52, 54, 54, 55, 65, 67, 73, 73, 78, 91, 95, 97, 98, 107, 113, 114, 115, 125, 138, 143, 145, 151, 151, 156, 160, 160, 165, 173, 174.", "Along (0, ζ, 0), ζ = 0: as above; ζ = 1/4*: 22, 29, 35, 45, 47, 51, 52, 53, 54, 56, 61, 61, 66, 66, 73, 76, 93, 93, 97, 97, 109, 113, 121, 121, 133 (×2), 145, 146, 151, 152, 155, 157, 163, 165, 172, 173; ζ = 1/2: 32, 38, 41, 46, 50, 50, 52, 53, 57, 57, 61, 63, 63, 63, 79, 80, 94 (×2), 103, 104, 108, 110, 119, 122, 130, 132, 146, 147, 150, 155, 157, 161, 164, 164, 172, 173.", "Along (0, 0, ζ), ζ = 0: as above; ζ = 1/4*: 14, 17, 30, 42, 43, 48, 49, 53, 54, 57, 58, 63, 64, 71, 74, 74, 92, 94, 96, 99, 105, 112, 117, 118, 128, 132, 144, 145, 149, 151, 157 (×2), 161, 165, 172, 173; ζ = 1/2: 29 (×2), 32 (×2), 48 (×2), 50 (×2), 57 (×2), 61 (×2), 71 (×2), 73 (×2), 94 (×2), 97 (×2), 108 (×2), 114 (×2), 130 (×2), 146 (×2), 148 (×2), 159 (×2), 164 (×2), 173 (×2)."]}, "run_times": {"this_calculation": ["r²SCAN+rVV10 single point, 92 runs: from 16 s (12 atoms, 288 k-points) to 5.5 min (24 atoms, 144 k-points) on 16 vCPUs, summing to 2.8 h.", "phonopy, phonon spectrum and thermal properties from given force constants (12 atoms): 2 s on 4 vCPUs (AMD EPYC).", "phonopy, phonon dispersion from given force constants (12 atoms): 1 s on 4 vCPUs (AMD EPYC).", "Together these used 45 vCPU-hours."]}}